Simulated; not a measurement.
{"formula": "Rb5InPb8", "space_group": "R-3m", "property": "Bader charges", "method": {"name": "r²SCAN, with Bader's analysis of the density", "program": "our DFT code", "known_error": "In our tests on over 100 crystals, our DFT code's and VASP's mean charges of an element differed by 0.01 e in the median, and by about 0.3 e at most, in perchlorates, where our DFT code's match a calculation with all the electrons."}, "notes": ["Sites are numbered by element in the order of the structure's list, and are given only where an element's atoms differ by 0.05 e or more.", "A Bader charge is not an oxidation state: in a salt it's usually smaller, and in an alloy it also counts how the atoms share the space.", "Our own script averages the atoms' charges, and gives any maximum of the density on a bond between two like atoms of a non-metal or metalloid to those atoms.", "The values leave out spin–orbit coupling.", "The remaining notes are on the crystal's structure and ground state.", "Without spin–orbit coupling, the gap in r²SCAN of a compound of Pb, Bi or Po can be far wider than the real one, as it is in PbTe and Bi₂Te₃."], "values": {"mean_charges_e": {"Rb": 0.73, "In": -0.05, "Pb": -0.45}, "charges_of_unlike_sites_e": {"Rb1": 0.77, "Rb2": 0.72, "Rb3": 0.73, "Pb1": -0.56, "Pb2": -0.41}, "mean_basin_volumes_Å3": {"Rb": 32.5, "In": 31.9, "Pb": 46.2}}, "structure": {"cell": {"a": 7.095, "c": 38.79}, "sites": [["Rb", "3a", 0, 0, 0], ["Rb", "6c", 0, 0, 0.181], ["Rb", "6c", 0, 0, 0.2798], ["In", "3b", 0, 0, 0.5], ["Pb", "6c", 0, 0, 0.3747], ["Pb", "18h", 0.157, 0.843, 0.5645]], "relaxed_in": "r²SCAN", "starting_structure": "a calculated one from the Materials Cloud three-dimensional crystals database, as copied in the data set Massive Atomic Diversity"}, "ground_state": {"method": "r²SCAN", "program": "our DFT code", "energy_above_hull_meV_per_atom": 0, "magnetic_order": "none"}, "run_times": {"this_property": ["Our DFT code, r²SCAN single point with Bader charges (14 atoms, 75 k-points): 19 s on 4 vCPUs (AMD EPYC)."]}}